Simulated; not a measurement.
{"material": "GaN with Be on 4.17% of the cation sites and Ge on 4.17% of the cation sites, stress-free", "wanted": "its permittivity, stiffness and piezoelectric constants", "series": ["GaN with 2 Be on cation sites and 2 X on cation sites, in a cell of 48 formula units, stress-free: the element X changes", "GaN with 2 X on cation sites and 2 Ge on cation sites, in a cell of 48 formula units, stress-free: the element X changes", "GaN with n Be on cation sites and n Ge on cation sites, in a cell of 48 formula units, stress-free: the number n changes"], "method": "Plane-wave PAW DFT in our DFT code, at 0 K, in a neutral periodic cell of 48 formula units, Ga44Be2Ge2N48, with a smooth cutoff centred at 570 eV (510 in HSE06). Structures were searched with the learned potential PET-MAD, and relaxed on the forces of r²SCAN+rVV10. The cations are in one fixed quasi-random arrangement. The cell's a and c are relaxed, and it keeps its hexagonal shape. Values in r²SCAN, PBEsol, LDA and HSE06 are each relaxed again in that functional, on its own lattice. Gaps are between the last filled and the first empty level on four k-points that include Γ, after a search for lower electronic states. Optical permittivities and Born charges are by perturbation theory, on k-points that our DFT code refines. The ions' harmonic response, the stiffness and the Berry phases are by finite differences on a shifted 2×2×2 k-mesh, and in HSE06 on those four points.", "definitions": "Permittivities are relative and at fixed strain, stiffnesses are at fixed field, and piezoelectric constants are the proper ones. All are those of one domain, with no part from moving walls, hopping defects or a change of phase. Axis 3 is c, from a cation to the anion that it bonds along c, and the tensors are averaged about it. d33f = e33/C33 and e31f = e31 − e33·C13/C33 are a clamped film's, kt² = e33²/(e33² + ε₀·ε33·C33), and the sound speed is the longitudinal one at open circuit. The effective polar frequency is that at which one vibration with all the Born charges' strength would give the ions' part of the permittivity. The shifts are means along axis 3, for a field or a strain along it, and linearity is tested only there. Coordinations are Hoppe's effective ones.", "known_errors": ["Mean errors of r²SCAN+rVV10 against measurements at room temperature, with marks that were set beforehand: undoped wurtzites' stiffness, 5% on 15 values (mark 10%); undoped wurtzites' piezoelectric constants, 17% on 6 values (mark 20%); undoped wurtzites' static permittivity, 8% on 5 values (mark 15%); d33 in wurtzite alloys other than AlScN, 57% on 4 values (mark 30%), which misses; their gain in d33, 37% on 6 changes with doping (mark 50%); wurtzites' optical permittivity, 12% on 11 values (mark 10%) and 37% on 5 changes with doping (mark 50%), which misses.", "For GaN alone, the sizes were off by these amounts: static permittivity +0 to +1% (2 values); stiffness −2 to +5% (5 values); optical permittivity +1% (1 value).", "Most alloys' measured values are films' or resonators', and laboratories differ by up to about half, so that error may not all be the method's. Strained films, GaN's piezoelectric constants and hosts other than AlN, GaN and ZnO weren't checked against measurements.", "Against denser k-meshes, in three alloys, the semilocal permittivities, stiffnesses and e33 moved by 0.2% at most, and the shears' e by under 2%.", "In 8 polar cells VASP, along our DFT code's patterns of shifts, differed on average by 12.6% in the ions' part of ε33, 1.2% in e33 and 0.3% in C33.", "In 12 nitride alloys, the standard deviation between two or three quasi-random arrangements was 0 to 8% in e33, 1 to 12% in d33f and 0 to 5% in ε33."], "phases": {"wurtzite": {"static_permittivity_33": {"r²SCAN+rVV10": 10.63, "r²SCAN": 10.72, "PBEsol": 11.27, "LDA": 10.79, "HSE06": 10.38}, "static_permittivity_11": {"r²SCAN+rVV10": 9.62, "r²SCAN": 9.69, "PBEsol": 10.18, "LDA": 9.78, "HSE06": 9.36}, "optical_permittivity_33": {"r²SCAN+rVV10": 5.52, "r²SCAN": 5.51, "PBEsol": 6.01, "LDA": 5.81, "HSE06": 5.21}, "optical_permittivity_11": {"r²SCAN+rVV10": 5.36, "r²SCAN": 5.35, "PBEsol": 5.82, "LDA": 5.63, "HSE06": 5.07}, "e33_C_per_m2": {"r²SCAN+rVV10": 0.74, "r²SCAN": 0.68, "PBEsol": 0.71, "LDA": 0.77, "HSE06": 0.73}, "e31_C_per_m2": {"r²SCAN+rVV10": -0.42, "r²SCAN": -0.38, "PBEsol": -0.41, "LDA": -0.45, "HSE06": -0.39}, "e15_C_per_m2": {"r²SCAN+rVV10": -0.29, "r²SCAN": -0.26, "PBEsol": -0.27, "LDA": -0.3, "HSE06": -0.27}, "d33_pm_per_V": {"r²SCAN+rVV10": 2.5, "r²SCAN": 2.3, "PBEsol": 2.5, "LDA": 2.6, "HSE06": 2.4}, "d31_pm_per_V": {"r²SCAN+rVV10": -1.3, "r²SCAN": -1.2, "PBEsol": -1.4, "LDA": -1.4, "HSE06": -1.2}, "d15_pm_per_V": {"r²SCAN+rVV10": -2.9, "r²SCAN": -2.6, "PBEsol": -2.9, "LDA": -3.1, "HSE06": -2.6}, "d33f_pm_per_V": {"r²SCAN+rVV10": 1.84, "r²SCAN": 1.7, "PBEsol": 1.85, "LDA": 1.89, "HSE06": 1.81}, "e31f_C_per_m2": {"r²SCAN+rVV10": -0.6, "r²SCAN": -0.54, "PBEsol": -0.58, "LDA": -0.63, "HSE06": -0.57}, "thickness_coupling_kt2_percent": {"r²SCAN+rVV10": 1.4, "r²SCAN": 1.2, "PBEsol": 1.3, "LDA": 1.5, "HSE06": 1.4}, "C33_GPa": {"r²SCAN+rVV10": 404, "r²SCAN": 399, "PBEsol": 382, "LDA": 409, "HSE06": 402}, "C11_GPa": {"r²SCAN+rVV10": 366, "r²SCAN": 363, "PBEsol": 346, "LDA": 368, "HSE06": 369}, "C12_GPa": {"r²SCAN+rVV10": 135, "r²SCAN": 130, "PBEsol": 126, "LDA": 136, "HSE06": 132}, "C13_GPa": {"r²SCAN+rVV10": 97, "r²SCAN": 93, "PBEsol": 91, "LDA": 99, "HSE06": 96}, "C44_GPa": {"r²SCAN+rVV10": 98, "r²SCAN": 99, "PBEsol": 93, "LDA": 97, "HSE06": 101}, "sound_speed_along_c_km_per_s": {"r²SCAN+rVV10": 8.23, "r²SCAN": 8.19, "PBEsol": 8.02, "LDA": 8.19, "HSE06": 8.22}, "gap_eV": {"r²SCAN+rVV10": 2.34, "r²SCAN": 2.34, "PBEsol": 1.86, "LDA": 2.09, "HSE06": 3.21}, "lattice_constants_A": {"r²SCAN+rVV10": [3.161, 5.148], "r²SCAN": [3.168, 5.159], "PBEsol": [3.166, 5.16], "LDA": [3.137, 5.115], "HSE06": [3.168, 5.151]}, "what_explains_them_in_r²SCAN+rVV10": {"c_over_a": 1.629, "mean_u": 0.3767, "least_and_most_buckling_of_a_column_A": [0.61, 0.71], "volume_per_cation_site_A3": 22.27, "density_g_per_cm3": 6.062, "by_element": {"Ga": {"coordination": 4.0, "bond_A": 1.941, "bader_charge_e": 1.67, "born_charge_11_33_e": [2.63, 2.76], "shift_against_N_pm_per_MV_per_cm": 0.23, "shift_against_N_pm_per_percent_of_strain": 0.85}, "Be": {"coordination": 4.0, "bond_A": 1.815, "bader_charge_e": 1.73, "born_charge_11_33_e": [1.86, 1.95], "shift_against_N_pm_per_MV_per_cm": 0.25, "shift_against_N_pm_per_percent_of_strain": -0.13}, "Ge": {"coordination": 4.0, "bond_A": 1.877, "bader_charge_e": 2.07, "born_charge_11_33_e": [3.06, 3.17], "shift_against_N_pm_per_MV_per_cm": 0.19, "shift_against_N_pm_per_percent_of_strain": 0.62}, "N": {"coordination": 4.0, "bond_A": 1.932, "bader_charge_e": -1.69, "born_charge_11_33_e": [-2.62, -2.75]}}, "effective_polar_frequency_11_33_per_cm": [559, 536], "ions'_part_of_the_permittivity_33": {"linear": 5.11, "between fields of ±1 MV/cm": 5.11}, "with_the_ions_clamped": {"e33_C_per_m2": -0.86, "C33_GPa": 470}, "ions'_part_of_e33_C_per_m2": {"linear": 1.6, "between strains of ±0.5%": 1.6}}}}, "changes": {"from": "GaN, stress-free", "the wurtzite phase's static permittivity along c": {"r²SCAN+rVV10": 0.09, "r²SCAN": 0.09, "PBEsol": 0.08, "LDA": 0.09, "HSE06": 0.1, "methods_agree_on_the_sign": "yes"}, "the wurtzite phase's e33, in C/m²": {"r²SCAN+rVV10": -0.05, "r²SCAN": -0.05, "PBEsol": -0.04, "LDA": -0.04, "HSE06": -0.04, "methods_agree_on_the_sign": "yes"}, "the wurtzite phase's d33 with its plane clamped, in pm/V": {"r²SCAN+rVV10": -0.12, "r²SCAN": -0.12, "PBEsol": -0.11, "LDA": -0.09, "HSE06": -0.11, "methods_agree_on_the_sign": "yes"}, "the wurtzite phase's thickness coupling kt², in %": {"r²SCAN+rVV10": -0.2, "r²SCAN": -0.2, "PBEsol": -0.2, "LDA": -0.2, "HSE06": -0.2, "methods_agree_on_the_sign": "yes"}, "the wurtzite phase's C33, in GPa": {"r²SCAN+rVV10": 0, "r²SCAN": 0, "PBEsol": 0, "LDA": 0, "HSE06": 1, "methods_agree_on_the_sign": "too close to tell"}}, "r²SCAN+rVV10_structure_of_the_wurtzite_phase": {"cell_A": [[9.483, 0.0, 0.0], [0.0, 10.95, 0.0], [0.0, 0.0, 10.297]], "fractional_positions": {"Ga": "0.0012 0.9992 0.9995; 0.1682 0.2490 0.9994; 0.0000 0.1663 0.2498; 0.1684 0.4155 0.2488; 0.0053 0.9997 0.5003; 0.1712 0.2433 0.5007; 0.0000 0.1662 0.7502; 0.1692 0.4150 0.7491; 0.0006 0.4996 0.9994; 0.1675 0.7514 0.9990; 0.0020 0.6663 0.2513; 0.1698 0.9188 0.2559; 0.0002 0.5008 0.5023; 0.1681 0.7550 0.5015; 0.0002 0.6671 0.7503; 0.1716 0.9194 0.7456; 0.3335 0.0007 0.9987; 0.4989 0.2528 0.9947; 0.3349 0.1643 0.2549; 0.4974 0.4157 0.2489; 0.4960 0.2461 0.5059; 0.3369 0.1670 0.7457; 0.3368 0.4978 0.9944; 0.5001 0.7510 0.9973; 0.3320 0.6642 0.2492; 0.4980 0.9201 0.2561; 0.4972 0.7557 0.5005; 0.3355 0.6642 0.7490; 0.4964 0.9195 0.7454; 0.6653 0.0005 0.9994; 0.8329 0.2497 0.9994; 0.6653 0.1677 0.2501; 0.8343 0.4166 0.2509; 0.6612 0.0010 0.5007; 0.8333 0.2492 0.5013; 0.6630 0.1711 0.7494; 0.8287 0.4170 0.7497; 0.6625 0.4984 0.9932; 0.8323 0.7498 0.9980; 0.8323 0.9189 0.2519; 0.6643 0.4977 0.5061; 0.8344 0.7517 0.5007; 0.6638 0.6625 0.7491; 0.8318 0.9174 0.7496", "Be": "0.3336 0.0006 0.5020; 0.5029 0.4138 0.7494", "Ge": "0.3352 0.4982 0.5051; 0.6658 0.6661 0.2505", "N": "0.0004 0.9982 0.1891; 0.1680 0.2491 0.1893; 0.0003 0.1676 0.4379; 0.1733 0.4181 0.4411; 0.9996 0.9992 0.6887; 0.1662 0.2495 0.6881; 0.0001 0.1665 0.9393; 0.1669 0.4165 0.9375; 0.0009 0.4999 0.1896; 0.1677 0.7511 0.1894; 0.0014 0.6677 0.4391; 0.1777 0.9211 0.4431; 0.9999 0.4997 0.6897; 0.1680 0.7489 0.6892; 0.9999 0.6671 0.9399; 0.1674 0.9168 0.9362; 0.3342 0.9993 0.1862; 0.4996 0.2514 0.1865; 0.3349 0.1565 0.4423; 0.4940 0.4181 0.4385; 0.3341 0.0020 0.6770; 0.4999 0.2614 0.6923; 0.3334 0.1662 0.9362; 0.4998 0.4168 0.9258; 0.3336 0.4997 0.1853; 0.5045 0.7478 0.1913; 0.3336 0.6597 0.4404; 0.4898 0.9211 0.4424; 0.3415 0.4955 0.6859; 0.5003 0.7500 0.6873; 0.3337 0.6664 0.9381; 0.4996 0.9164 0.9366; 0.6654 0.0000 0.1890; 0.8327 0.2511 0.1886; 0.6654 0.1688 0.4385; 0.8326 0.4179 0.4392; 0.6660 0.0022 0.6890; 0.8337 0.2502 0.6890; 0.6665 0.1668 0.9386; 0.8331 0.4172 0.9394; 0.6655 0.5050 0.1892; 0.8276 0.7470 0.1909; 0.6651 0.6664 0.4332; 0.8327 0.9180 0.4395; 0.6564 0.4951 0.6918; 0.8312 0.7486 0.6883; 0.6662 0.6667 0.9385; 0.8329 0.9163 0.9394"}}, "run_times": ["one phase's search with PET-MAD, and its r²SCAN+rVV10 relaxations in our DFT code, 2 runs (96 atoms): 153 to 220 s each on 4 vCPUs (AMD EPYC).", "r²SCAN+rVV10 relaxations and responses to fields and strains, for 1 phase, in our DFT code (96 atoms): 4,510 s on 16 vCPUs (AMD EPYC).", "the phases relaxed again in r²SCAN, in our DFT code, with steps from PET-MAD (96 atoms): 171 s on 8 vCPUs (Intel Xeon).", "r²SCAN relaxations and responses to fields and strains, for 1 phase, in our DFT code (96 atoms): 3,401 s on 16 vCPUs (AMD EPYC).", "the phases relaxed again in PBEsol, in our DFT code, with steps from PET-MAD (96 atoms): 44 s on 8 vCPUs (AMD EPYC).", "PBEsol relaxations and responses to fields and strains, for 1 phase, in our DFT code (96 atoms): 3,062 s on 16 vCPUs (AMD EPYC).", "the phases relaxed again in LDA, in our DFT code, with steps from PET-MAD (96 atoms): 32 s on 8 vCPUs (AMD EPYC).", "LDA relaxations and responses to fields and strains, for 1 phase, in our DFT code (96 atoms): 4,169 s on 16 vCPUs (Intel Xeon).", "HSE06 relaxations and responses to fields and strains, for 1 phase, in our DFT code (96 atoms): 199 s on one H100."]}